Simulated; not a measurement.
{"formula": "CdAtBr", "space_group": "P2_1/m", "property": "spin–orbit splittings at the band edges", "method": {"name": "r²SCAN with spin–orbit coupling", "program": "dft", "known_error": "In our tests on 11 semiconductors with no atom heavier than tellurium, r²SCAN's split-off energies were typically 5% under the measured ones (in Carrier and Wei, arXiv:cond-mat/0403409), while its gaps are usually too narrow, and its spin splittings have had only one test against measurement (Sakano et al., arXiv:1205.3005)."}, "notes": ["The bands, and so the gap, were made self-consistent with spin–orbit coupling, with no atom moved.", "The crystal has an inversion, which with time reversal keeps every level twofold, so no band's spins are split.", "Coordinates of k are in the reciprocal axes of the conventional cell.", "The remaining notes are on the crystal's structure and ground state.", "Nearly all the compounds of At from which the hull is built are copies of like elements' compounds, so a missing competing phase is likelier than usual.", "Spin–orbit coupling, left out unless a result names it, is strong in At. In our r²SCAN tests it raised four astatides' formation energies by 0.2 eV per At atom, lowered KAtF₄'s by as much, and narrowed the astatides' gaps by up to 0.9 eV.", "The gap in r²SCAN+rVV10 is typically 20 to 30% too narrow, by our tests.", "With spin–orbit coupling a gap in r²SCAN+rVV10 is usually too narrow, so it needn't be nearer the real one than the gap without."], "values": {"r²SCAN_gap_without_the_coupling_eV": 2.03, "r²SCAN_gap_with_the_coupling_eV": 1.4, "valence_top_at": "zone-boundary point k = (0.5, 0, 0)", "conduction_bottom_at": "Γ", "valence_spin_splitting_meV": 0, "valence_spin_splitting_coefficient_α_eV_Å": 0, "conduction_spin_splitting_meV": 0, "conduction_spin_splitting_coefficient_α_eV_Å": 0}, "structure": {"cell": {"a": 7.157, "b": 4.195, "c": 6.904, "beta": 93.48}, "sites": [["Cd", "2e", 0.2465, 0.25, 0.0063], ["At", "2e", 0.6007, 0.25, 0.2663], ["Br", "2e", 0.908, 0.25, 0.7792]], "relaxed_in": "r²SCAN+rVV10", "starting_structure": "a guess, made by putting other elements into another crystal's structure, with its cell estimated from like compounds, by learned potentials and a fit to DFT's volumes"}, "ground_state": {"method": "r²SCAN+rVV10", "program": "dft", "energy_above_hull_meV_per_atom": 14, "magnetic_order": "none"}, "notes_on_the_results": {"notes": ["Without the coupling, the valence edge at the zone-boundary point k = (0.5, 0, 0) has three levels within 703 meV. With it, the second pair of levels there lies 1.09 eV lower than the first, and the third 1.56 eV lower. The closest fit to one threefold level has a split-off energy of 1.22 eV, with the reverse of the coupling's sign in p orbitals. That doesn't count as a value, since levels so far apart may be unrelated, and fit by chance.", "Without the coupling, the conduction edge isn't a threefold level that lies clear of the other bands, so it gets no split-off energy."]}, "run_times": {"this_property": ["r²SCAN single point, 2 runs (6 atoms): 9 s (48 k-points) and 28 s (192 k-points) on 4 vCPUs (Intel Xeon).", "r²SCAN single point with band energies, 2 runs (6 atoms, 48 k-points): 13 s (bands at 10 k-points) and 33 s (bands at 100 k-points) on 4 vCPUs (Intel Xeon).", "r²SCAN+SOC single point with band energies (6 atoms, 48 k-points, with a search for the band edges over many further k-points): 2.7 min on 16 vCPUs (Intel Xeon).", "Together these used 48 vCPU-minutes."]}}